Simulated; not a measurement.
{"formula": "Li2CaPaF8", "space_group": "I-4", "property": "band gap", "method": {"name": "HSE06, without phonons or spin–orbit coupling", "program": "dft", "known_error": "We have no test on such magnets, and in our tests on four magnetic dioxides of actinides HSE06 missed the measured gap by 0.3 eV on average."}, "notes": ["Spin–orbit coupling, which is left out, splits a partly filled f shell, and may change this gap markedly.", "Coordinates of k are in the reciprocal axes of the conventional cell.", "The remaining notes are on the crystal's structure and ground state.", "Few compounds of Pa have been made, so a missing competing phase is likelier than usual.", "A partly filled 5f shell has several states in r²SCAN, and a calculation can end in one that is up to 0.1 eV per atom above the lowest, with another gap and another ranking of the magnetic orders.", "r²SCAN puts the filled 5f levels of protactinium too high and the empty ones too low, so the real gap may be much wider than r²SCAN's, as it was by 1.5 to 2 eV in our tests of three dioxides.", "r²SCAN can choose the wrong magnetic order, or give one to a crystal that really has none."], "caution": "The crystal's structure or ground state is in some doubt; see the notes after the results.", "values": {"band_gap_eV": 3.36, "gap_type": "direct", "valence_top_at": "Γ", "conduction_bottom_at": "Γ", "least_direct_gap_eV": 3.36, "band_gap_with_spin_orbit_eV": null, "sizes_of_the_largest_moments_within_atomic_spheres_μB": {"Pa": 0.82}}, "structure": {"cell": {"a": 5.229, "c": 11.032}, "sites": [["Li", "2a", 0, 0, 0], ["Li", "2c", 0, 0.5, 0.25], ["Ca", "2b", 0, 0, 0.5], ["Pa", "2d", 0, 0.5, 0.75], ["F", "8g", 0.1575, 0.276, 0.9173], ["F", "8g", 0.1609, 0.7784, 0.3267]], "relaxed_in": "r²SCAN", "starting_structure": "a calculated one, made by putting other elements into a structure from the Materials Project or the Crystallography Open Database and relaxing it with the learned potential PET-OMat"}, "ground_state": {"method": "r²SCAN", "program": "dft", "energy_above_hull_meV_per_atom": 0, "band_gap_eV": 1.02, "band_gap_with_spin_orbit_eV": 0.88, "magnetic_order": "ferromagnetic", "kind_of_order_is_decided_in_this_method": false}, "notes_on_the_results": {"notes": ["Both edges belong to the majority spin.", "The valence bands are as high at the zone-boundary point k = (0, 0, 1), to within 0.01 eV.", "HSE06 with spin–orbit coupling isn't set up here for magnets. The change that the coupling makes in r²SCAN would leave a gap of 3.21 eV, but what it does to this partly filled shell there needn't hold in HSE06.", "The remaining notes are on the crystal's structure and ground state.", "The ground state's moments on protactinium are the spins alone, without the orbital moments that spin–orbit coupling brings. The real moments on protactinium, and their order, may be quite different, or they may vanish.", "The magnetic order is undecided, since the lowest states are too close to rank with confidence."]}, "run_times": {"this_property": ["HSE06 single point, 2 runs (12 atoms, 4×4×4 k-mesh, spin-polarised): 37 to 69 s each on 16 vCPUs (AMD EPYC).", "PBEsol+U single point, 2 runs (12 atoms, 16 k-points, spin-polarised): 9 s each on 4 vCPUs (Intel Xeon).", "PBEsol+U search for the lowest filling of the orbitals (12 atoms, 16 k-points, spin-polarised, light settings): 22 s on 4 vCPUs (Intel Xeon).", "Together these used 31 vCPU-minutes."]}}